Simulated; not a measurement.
{"formula": "EuZnSbF", "space_group": "P4/nmm", "property": "magnetocrystalline anisotropy and orbital moments", "method": {"name": "r²SCAN with spin–orbit coupling, by second variation with a local stand-in for r²SCAN's exchange–correlation kernel in the spins' response", "program": "dft", "known_error": "On insulators of Gd and Eu in our tests, the results that passed our checks missed the measured anisotropy by up to 0.4 meV for each such atom."}, "notes": ["These values belong to the calculated collinear order, which may well not be the real one, and another order would have others.", "The finest k-mesh has 864 points, with 186 empty bands and a smearing of 0.1 eV.", "In the calculated order, spins are opposed in half of the Eu–Eu pairs at 4.04 Å and in all at 4.27 Å. The real crystal's pattern can be another.", "The remaining notes are on the crystal's structure and ground state.", "r²SCAN can make the volume of a compound of divalent Eu 5% too small.", "r²SCAN puts europium's filled 4f states too high, so the real gap may be much wider than r²SCAN's.", "r²SCAN can choose the wrong magnetic order, or give one to a crystal that really has none."], "caution": "Some of these results are doubtful; see the notes after them.", "structure": {"origin_choice": 2, "cell": {"a": 4.271, "c": 9.325}, "sites": [["Eu", "2c", 0.25, 0.25, 0.3564], ["Zn", "2a", 0.75, 0.25, 0], ["Sb", "2c", 0.25, 0.25, 0.8188], ["F", "2b", 0.75, 0.25, 0.5]], "relaxed_in": "r²SCAN", "starting_structure": "a calculated one from the Open Quantum Materials Database"}, "values": {"anisotropy_constant_MJ_per_m3": null}, "ground_state": {"method": "r²SCAN", "program": "dft", "energy_above_hull_meV_per_atom": 0, "magnetic_order": "antiferromagnetic", "kind_of_order_is_decided_in_this_method": false}, "notes_on_the_results": {"notes": ["None of the figures below is given as a value, since in r²SCAN Eu's f shell has an orbital moment of 0.11 μB against its spin, so it isn't just half filled, and semilocal functionals misjudge f levels that lie so near the Fermi level.", "Spin–orbit coupling is added to the collinear state by second variation. In r²SCAN the spin moments within atomic spheres are Eu ±6.75 μB.", "The easiest direction comes out as c. Spins along [110] cost 0.58 meV per magnetic atom more, and along [1 −1 0], the hardest, 0.75. The barrier between the first two is K = 1.09 MJ/m³, to within about 0.25 from the k-points and their smearing. The order has less symmetry than the crystal, and these directions are for one of its domains.", "Orbital moments within atomic spheres, in second variation, with the spins along c and then along [110], and positive where parallel to the atom's spin: Eu −0.115 and −0.108 μB.", "Nor is the anisotropy settled, since in the self-consistent runs with spin–orbit coupling it has next to no gap.", "The remaining notes are on the crystal's structure and ground state.", "Going by its formulas, the lowest mixture of competing phases holds more trivalent Eu than the crystal does. r²SCAN binds that ion too weakly, and so puts the crystal too low against that mixture.", "The magnetic order is undecided, since the lowest states are too close to rank with confidence."]}, "run_times": {"this_property": ["r²SCAN single point with force-theorem magnetic anisotropy, 2 runs (16 atoms, 108 k-points, spin-polarised): 91 s and 17 min (864-point k-mesh for the non-self-consistent bands) on 16 vCPUs (AMD EPYC).", "pymatgen, Ewald sums of magnetic dipoles: 1 s on 4 vCPUs (AMD EPYC).", "r²SCAN+SOC single point (16 atoms, 864 k-points): 86 min on 16 vCPUs (AMD EPYC).", "Together these used 28 vCPU-hours."]}}